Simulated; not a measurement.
{"material": "amorphous Zr₀.₉Dy₀.₁O₁.₉₅ on 4H-SiC", "family": "amorphous insulators on GaN and silicon carbide", "design": {"channel": "4H-SiC", "host": "Zr", "guest": "Dy", "share": 0.1, "nitrogen": 0}, "what": "one cell of amorphous Zr₀.₉Dy₀.₁O₁.₉₅", "formula": "Dy4Zr31O68", "method": "Quenched from the melt with the learned potential PET-MAD, which also gave the vibrations, and relaxed with its cell in r²SCAN (our DFT code). The gap with vibrations is from one snapshot, so its difference from the gap at rest is noisy. A gap is at Γ. It passes over one filled level for every 20 anions, and up to as many empty ones that are spread over fewer than ten atoms. The optical permittivity is from r²SCAN in VASP.", "check_against_measurements": {"summary": "Barriers for holes were compared with 18 photoemission values from three groups, mostly of simple oxides on GaN. A change of insulator within one group's values was 0.63 eV off, against 1.03 eV for predicting no change, but among the metal oxides alone it was hardly better than predicting no change. Barriers for electrons failed the same check (1.6 eV off, no better than no change), and oxynitrides, the interface's own dipole and the other properties are unchecked.", "properties": {"barrier for holes": {"bar": "missed, with an error in a change of 0.63 eV, where 0.5 was allowed and predicting no change gives 1.03", "least_change_taken_as_resolved": "0.65 eV"}}, "failed": {"barrier for electrons": "an error in a change of 1.63 eV, against a bar of 0.50 and 1.60 for predicting no change"}}, "known_limit": "Against 12 measured cases on GaN and SiC, ten of this method's conduction edges were within about 0.8 eV, as often high as low. MgO's was about 3 eV too low, and that of an oxide of Al and Ti 1.5 eV too high. So a change in the barrier for electrons between insulators was no better than predicting none. Where our DFT code holds a lanthanide's 4f shell in the core, it uses pslibrary's PAW files with an added f projector. That projector was set by agreement with VASP, so a repeat in VASP isn't wholly independent.", "caveats": ["The learned potential treated Dy as Y. DFT has Dy with its 4f shell in the core, so the edges leave out any 4f levels.", "By our own rule, a cell is partly crystallised if its cations' strongest Bragg peak is over half a perfect crystal's. Glassy ones have 0.15 to 0.4 of it, and some lie between.", "The hybrid's gaps of these glasses can miss those of real films by about 2 eV either way. Silica's is 9.9 eV against a measured 8.9 (Afanas'ev and Stesmans, 2000), and MgO's barriers on GaN are 2.3 eV for holes and 0.1 for electrons, against a measured 1.2 and 2.8 (Supardan and colleagues, 2019)."], "quench_ps": 13.8, "partly_crystallised": false, "density_g_cm3": 5.773, "optical_permittivity_zz": 4.611, "gap_ev": {"r2scan": 4.114, "hse06": 5.17, "dielectric_dependent_pbe0": 5.626, "dielectric_dependent_pbe0_with_vibrations": 5.148}, "cations": {"Dy": {"anions_around": 7.75, "median_bond_angstrom": 2.346}, "Zr": {"anions_around": 6.742, "median_bond_angstrom": 2.146}}, "largest_force_left_ev_angstrom": 0.054, "structure_from_learned_potential": {"lattice_angstrom": [[10.97, 0.0, 0.0], [0.0, 10.97, 0.0], [0.0, 0.0, 10.97]], "sites_fractional": [["O", 0.8444, 0.1561, 0.8045], ["O", 0.9674, 0.5679, 0.4183], ["O", 0.8898, 0.8625, 0.1153], ["O", 0.8838, 0.0072, 0.5998], ["Zr", 0.1626, 0.5845, 0.4837], ["Zr", 0.513, 0.6834, 0.0515], ["O", 0.1627, 0.5557, 0.2828], ["Zr", 0.389, 0.5788, 0.7566], ["O", 0.6407, 0.3275, 0.0847], ["O", 0.383, 0.6639, 0.1898], ["Zr", 0.1558, 0.3579, 0.712], ["O", 0.838, 0.557, 0.2334], ["Zr", 0.7338, 0.9673, 0.7234], ["O", 0.3957, 0.4151, 0.8412], ["O", 0.8458, 0.726, 0.5645], ["Zr", 0.9951, 0.9235, 0.2502], ["Zr", 0.7103, 0.8941, 0.1864], ["Zr", 0.6656, 0.6712, 0.6275], ["O", 0.1052, 0.975, 0.6935], ["Zr", 0.2771, 0.2819, 0.9782], ["O", 0.4243, 0.0571, 0.4427], ["Zr", 0.952, 0.7848, 0.9432], ["O", 0.7978, 0.114, 0.3649], ["Dy", 0.6219, 0.3977, 0.5205], ["O", 0.9579, 0.0998, 0.1936], ["O", 0.2389, 0.1321, 0.0815], ["O", 0.3965, 0.8587, 0.3393], ["O", 0.3231, 0.6617, 0.4307], ["O", 0.8443, 0.8619, 0.3442], ["O", 0.3829, 0.7581, 0.6861], ["Zr", 0.8175, 0.6772, 0.3737], ["O", 0.3288, 0.9686, 0.8875], ["O", 0.441, 0.2059, 0.9158], ["Zr", 0.6183, 0.1037, 0.4344], ["O", 0.5349, 0.5412, 0.6559], ["O", 0.371, 0.6579, 0.9379], ["O", 0.8864, 0.3449, 0.1304], ["O", 0.5897, 0.9981, 0.2869], ["O", 0.2506, 0.1758, 0.3453], ["O", 0.79, 0.2713, 0.5663], ["Zr", 0.5083, 0.3582, 0.2185], ["Zr", 0.4284, 0.8813, 0.5257], ["Zr", 0.2562, 0.8725, 0.751], ["Dy", 0.2252, 0.5692, 0.0675], ["O", 0.8042, 0.4083, 0.9212], ["O", 0.1298, 0.3411, 0.1209], ["O", 0.5546, 0.7487, 0.4991], ["Zr", 0.8045, 0.3263, 0.7483], ["O", 0.6025, 0.8454, 0.0404], ["Zr", 0.7575, 0.5218, 0.0677], ["Zr", 0.2454, 0.7713, 0.2874], ["O", 0.3813, 0.0112, 0.6651], ["O", 0.184, 0.9648, 0.2325], ["O", 0.9571, 0.6543, 0.8154], ["O", 0.9763, 0.4058, 0.7736], ["O", 0.8057, 0.6757, 0.0028], ["O", 0.7119, 0.0716, 0.0935], ["O", 0.4756, 0.455, 0.3767], ["Zr", 0.5072, 0.6369, 0.3474], ["Zr", 0.9291, 0.1719, 0.4911], ["O", 0.6194, 0.3085, 0.7656], ["O", 0.5987, 0.0538, 0.8122], ["O", 0.6483, 0.2815, 0.3277], ["Dy", 0.2316, 0.104, 0.5386], ["O", 0.0157, 0.5392, 0.0655], ["O", 0.0456, 0.0307, 0.4276], ["O", 0.0744, 0.7884, 0.3727], ["O", 0.3878, 0.9311, 0.1127], ["Zr", 0.999, 0.465, 0.2572], ["Zr", 0.3754, 0.0437, 0.263], ["O", 0.6798, 0.5754, 0.4402], ["O", 0.533, 0.2253, 0.5589], ["O", 0.4647, 0.1789, 0.1797], ["O", 0.2968, 0.2375, 0.6862], ["O", 0.0879, 0.7065, 0.6022], ["O", 0.773, 0.5051, 0.6582], ["Zr", 0.218, 0.9277, 0.0288], ["O", 0.8828, 0.9105, 0.8313], ["O", 0.5956, 0.5536, 0.9411], ["Zr", 0.7786, 0.2035, 0.1952], ["O", 0.0681, 0.4514, 0.5756], ["Zr", 0.9463, 0.5793, 0.6587], ["O", 0.1588, 0.764, 0.1186], ["O", 0.1768, 0.4397, 0.9035], ["O", 0.0625, 0.21, 0.6202], ["O", 0.0508, 0.9914, 0.9765], ["O", 0.6674, 0.8008, 0.7474], ["Zr", 0.5539, 0.3752, 0.921], ["Zr", 0.9978, 0.3872, 0.9674], ["Zr", 0.0051, 0.0703, 0.8194], ["Zr", 0.1181, 0.1873, 0.2238], ["O", 0.2346, 0.8949, 0.5324], ["Dy", 0.5227, 0.0368, 0.0022], ["O", 0.1499, 0.8002, 0.884], ["O", 0.6231, 0.9809, 0.5682], ["O", 0.1025, 0.2277, 0.8808], ["O", 0.2626, 0.5129, 0.647], ["O", 0.6505, 0.7388, 0.2633], ["Zr", 0.0231, 0.8788, 0.5424], ["O", 0.0062, 0.2947, 0.3495], ["Zr", 0.4712, 0.1642, 0.7205], ["O", 0.3757, 0.4017, 0.0832], ["O", 0.5828, 0.5412, 0.173]]}, "structure_after_r2scan": {"lattice_angstrom": [[10.923, -0.226, 0.009], [-0.226, 10.841, -0.017], [0.009, -0.017, 11.095]], "sites_fractional": [["O", 0.8415, 0.1559, 0.8006], ["O", 0.9724, 0.5483, 0.4264], ["O", 0.8867, 0.8791, 0.1031], ["O", 0.8989, 0.0069, 0.6156], ["Zr", 0.1705, 0.5629, 0.4916], ["Zr", 0.5184, 0.6884, 0.058], ["O", 0.1621, 0.5695, 0.2917], ["Zr", 0.4017, 0.576, 0.7567], ["O", 0.6438, 0.3284, 0.0894], ["O", 0.3665, 0.6662, 0.178], ["Zr", 0.1599, 0.3505, 0.7188], ["O", 0.8516, 0.5628, 0.2322], ["Zr", 0.7301, 0.9721, 0.7323], ["O", 0.3903, 0.4127, 0.8416], ["O", 0.8626, 0.7327, 0.5619], ["Zr", 0.9906, 0.9205, 0.2454], ["Zr", 0.7058, 0.9008, 0.1761], ["Zr", 0.6737, 0.6783, 0.6135], ["O", 0.1185, 0.9489, 0.6918], ["Zr", 0.273, 0.2942, 0.9824], ["O", 0.4303, 0.0452, 0.4514], ["Zr", 0.9482, 0.7907, 0.9415], ["O", 0.8029, 0.1188, 0.3697], ["Dy", 0.6275, 0.4027, 0.5122], ["O", 0.962, 0.1012, 0.1961], ["O", 0.2305, 0.1365, 0.0787], ["O", 0.3986, 0.8485, 0.334], ["O", 0.3253, 0.6646, 0.4394], ["O", 0.8252, 0.855, 0.3235], ["O", 0.3647, 0.7512, 0.6824], ["Zr", 0.8477, 0.6748, 0.3758], ["O", 0.3346, 0.9652, 0.9001], ["O", 0.4305, 0.2043, 0.9146], ["Zr", 0.6224, 0.1055, 0.4433], ["O", 0.5425, 0.5447, 0.6497], ["O", 0.382, 0.6687, 0.9252], ["O", 0.886, 0.3463, 0.1344], ["O", 0.5937, 0.0089, 0.2861], ["O", 0.2636, 0.1799, 0.3524], ["O", 0.7909, 0.2671, 0.5695], ["Zr", 0.5102, 0.3604, 0.2239], ["Zr", 0.4068, 0.8622, 0.5239], ["Zr", 0.259, 0.8605, 0.7771], ["Dy", 0.2129, 0.6149, 0.0369], ["O", 0.8052, 0.4087, 0.9241], ["O", 0.1302, 0.3435, 0.127], ["O", 0.5525, 0.7541, 0.4959], ["Zr", 0.7967, 0.3256, 0.751], ["O", 0.6014, 0.855, 0.0238], ["Zr", 0.7611, 0.5196, 0.072], ["Zr", 0.2324, 0.7683, 0.3003], ["O", 0.3696, 0.996, 0.6632], ["O", 0.1838, 0.9772, 0.2407], ["O", 0.9498, 0.6653, 0.806], ["O", 0.9748, 0.4083, 0.776], ["O", 0.8038, 0.6792, 0.0076], ["O", 0.7127, 0.078, 0.0908], ["O", 0.4744, 0.4574, 0.3788], ["Zr", 0.5029, 0.6455, 0.3423], ["Zr", 0.933, 0.1746, 0.494], ["O", 0.6139, 0.3072, 0.7757], ["O", 0.588, 0.051, 0.8133], ["O", 0.6513, 0.287, 0.3333], ["Dy", 0.2345, 0.0957, 0.5359], ["O", 0.0141, 0.5413, 0.0608], ["O", 0.0401, 0.0303, 0.4301], ["O", 0.0397, 0.7823, 0.3695], ["O", 0.3862, 0.9353, 0.1183], ["Zr", 0.0078, 0.4624, 0.2541], ["Zr", 0.3851, 0.0402, 0.2723], ["O", 0.6871, 0.5915, 0.429], ["O", 0.5349, 0.2267, 0.5642], ["O", 0.4652, 0.1785, 0.1804], ["O", 0.2977, 0.2308, 0.6827], ["O", 0.098, 0.692, 0.595], ["O", 0.7748, 0.5034, 0.6479], ["Zr", 0.2145, 0.9431, 0.0431], ["O", 0.8777, 0.9137, 0.8318], ["O", 0.5948, 0.5515, 0.9494], ["Zr", 0.7768, 0.2051, 0.2011], ["O", 0.0694, 0.4298, 0.5807], ["Zr", 0.9519, 0.5721, 0.6601], ["O", 0.1302, 0.7846, 0.1376], ["O", 0.1753, 0.4479, 0.9076], ["O", 0.0662, 0.1921, 0.6339], ["O", 0.0664, 0.9828, 0.9425], ["O", 0.6632, 0.798, 0.7403], ["Zr", 0.5479, 0.3728, 0.9326], ["Zr", 0.9964, 0.3851, 0.9675], ["Zr", 0.005, 0.0695, 0.7928], ["Zr", 0.1265, 0.1861, 0.2332], ["O", 0.2214, 0.8861, 0.4872], ["Dy", 0.5174, 0.043, 0.0047], ["O", 0.1563, 0.7705, 0.9109], ["O", 0.6479, 0.9883, 0.5711], ["O", 0.1, 0.231, 0.8765], ["O", 0.2693, 0.5038, 0.6502], ["O", 0.6068, 0.753, 0.2292], ["Zr", 0.0234, 0.871, 0.543], ["O", 0.0164, 0.2954, 0.3533], ["Zr", 0.4668, 0.1612, 0.7229], ["O", 0.3939, 0.3967, 0.0784], ["O", 0.5867, 0.5393, 0.18]]}, "run_times": ["r²SCAN and HSE06 on the channel's crystal in our DFT code (8 atoms): 8 s on 16 vCPUs (Intel Xeon).", "melt, quench and vibrations of the glass with PET-MAD, 6 runs (103 atoms): 957 to 1,817 s each on 4 vCPUs (AMD EPYC, Intel Xeon).", "r²SCAN relaxation of the glass in our DFT code, 6 runs (103 atoms): 109 to 394 s each on 16 vCPUs (AMD EPYC, Intel Xeon).", "levels of the glass in our DFT code, once with HSE06 and twice with dielectric-dependent PBE0, 6 runs (103 atoms): 258 to 409 s each on 16 vCPUs (AMD EPYC, Intel Xeon).", "melt and quench of the insulator on the channel with PET-MAD, 10 runs (283 atoms): 1,146 to 1,542 s each on 16 vCPUs (AMD EPYC).", "r²SCAN relaxation of the stack in our DFT code, 10 runs (379 atoms): 193 to 1,032 s each on 16 vCPUs (AMD EPYC, Intel Xeon)."]}